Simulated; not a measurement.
{"formula": "Y2ZnIn3", "space_group": "P6_3/mmc", "property": "plasma frequency and Fermi velocity", "method": {"name": "r²SCAN", "program": "The DFT code and BoltzTraP2 26.3.1", "known_error": "In our tests on 28 metals, its plasma frequencies missed the measured ones by 13% in the median and were mostly too high, most of all in the magnets Fe and FeSn, at 1.7 and 2.6 times the measured."}, "notes": ["BoltzTraP2 interpolated the bands from 400 irreducible k-points. The sums over the Fermi surface are at 300 K, without spin–orbit coupling. The plasma frequency is Drude's, unscreened. All electrons are taken to have one mean free path λ, which isn't calculated. Correlations that make electrons heavier are left out."], "structure": {"cell": {"a": 4.74, "c": 14.806}, "sites": [["Y", "4e", 0, 0, 0.1301], ["Zn", "2c", "1/3", "2/3", 0.25], ["In", "2d", "1/3", "2/3", 0.75], ["In", "4f", "1/3", "2/3", 0.0218]], "relaxed_in": "r²SCAN", "starting_structure": "a calculated one, made by putting other elements into a structure from the Materials Project or the Crystallography Open Database and relaxing it with the learned potential PET-OMat"}, "values": {"plasma_frequency_eV": 3.54, "rms_fermi_velocity_1e5_m_per_s": 5.28, "resistivity_times_mean_free_path_1e-16_ohm_m2": 21.7, "lowest_plasma_frequency_eV": 3.46, "highest_plasma_frequency_eV": 3.69, "resistivity_times_mean_free_path_along_best_axis_1e-16_ohm_m2": 20.9, "resistivity_times_mean_free_path_along_worst_axis_1e-16_ohm_m2": 22.2}, "ground_state": {"method": "r²SCAN", "program": "dft", "energy_above_hull_meV_per_atom": 50, "magnetic_order": "none"}, "notes_on_the_results": {"notes": ["The plasma frequency is 3.46 eV in the ab plane and 3.69 along c, with a root mean square of 3.54. On their own k-mesh, these sums have 0.41 states per eV and atom at the Fermi level.", "The resistivity times λ is 22.2 × 10⁻¹⁶ Ω m² in the ab plane and 20.9 along c, with a harmonic mean of 21.7."]}, "run_times": {"this_property": ["r²SCAN single point with band energies, 7 runs (12 atoms, 243 k-points): from 8 s (bands at 42 k-points) to 25 s (bands at 320 k-points) on 16 vCPUs (AMD EPYC), summing to 1.9 min.", "BoltzTraP2, band interpolation and Boltzmann transport, 4 runs (12 atoms, 8 bands): from 5 s (42 irreducible k-points) to 6 s (160 irreducible k-points) on 4 vCPUs (AMD EPYC), summing to 21 s.", "Together these used 32 vCPU-minutes."]}}